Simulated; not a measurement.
{"formula": "CaIn2", "space_group": "P6_3/mmc", "property": "Seebeck coefficient against doping and temperature", "of": {"carriers": "holes"}, "method": {"name": "Boltzmann equation at a constant relaxation time, on r²SCAN's bands with spin–orbit coupling", "program": "The DFT code and BoltzTraP2 26.3.1", "known_error": "In our tests on six undoped semimetals at 300 K, it had the wrong sign in four, and missed the measured coefficients by 9 to 177 μV/K. In later tests with the DFT code on ScAs and WSi₂, whose bands overlap by over 1 eV, it had the right signs, and missed their small coefficients by up to 7 μV/K. Our only test on a doped crystal whose bands overlap by over 0.1 eV in r²SCAN was Cu₃SbSe₄, which is really a semiconductor, and there it missed measured coefficients by up to 340 μV/K."}, "notes": ["Each mass is that of one parabolic band with as many holes and the same conductivity or Seebeck coefficient. Those are of the holes alone, and count the undoped crystal's own among them.", "The values without an axis are for grains of all orientations side by side.", "While one sign of carrier conducts, the coefficient depends on how the relaxation time changes with energy, and not on its length. The second set of values has scattering in proportion to the density of states, which in doped crystals missed measurements by more, nearly always falling short, and sometimes had the wrong sign. Among undoped semimetals it had the measured sign in CoSi, NbP, NbAs, TaAs and ScAs, but on r²SCAN's bands not in Fe₂VAl.", "Doping only moves the Fermi level in the static crystal's bands, which is crude at 10²¹ per cm³. Phonon drag and polarons are left out, and whether the crystal can be so doped or so heated isn't calculated."], "caution": "Some of these results are doubtful; see the notes after them.", "structure": {"cell": {"a": 4.899, "c": 7.804}, "sites": [["Ca", "2b", 0, 0, 0.25], ["In", "4f", "1/3", "2/3", 0.0498]], "relaxed_in": "r²SCAN", "starting_structure": "a calculated one from the Materials Project"}, "values": {"net_doping_per_cm3": [1e+18, 1e+19, 1e+20, 1e+21], "seebeck_coefficient_microvolt_per_K": {"300 K": [-14, -14, -12, 13], "600 K": [-28, -28, -24, 20], "900 K": [-38, -37, -33, 23]}, "seebeck_coefficient_with_scattering_by_density_of_states_microvolt_per_K": {"300 K": [4, 4, 2, 9], "600 K": [3, 3, 4, 12], "900 K": [2, 2, 4, 12]}, "seebeck_coefficient_by_axis_microvolt_per_K": {"a": {"300 K": [-18, -18, -17, 11], "600 K": [-36, -36, -33, 14], "900 K": [-49, -49, -45, 12]}, "c": {"300 K": [8, 8, 9, 18], "600 K": [10, 10, 14, 35], "900 K": [12, 13, 18, 49]}}, "conductivity_over_relaxation_time_1e18_per_ohm_m_s": {"300 K": [82, 82, 79, 77], "600 K": [85, 84, 82, 80], "900 K": [89, 89, 86, 84]}, "conductivity_over_relaxation_time_by_axis_1e18_per_ohm_m_s": {"a": {"300 K": [100, 100, 95, 79], "600 K": [100, 100, 99, 83], "900 K": [110, 110, 100, 88]}, "c": {"300 K": [44, 44, 45, 71], "600 K": [46, 46, 47, 73], "900 K": [50, 50, 51, 75]}}, "undoped_seebeck_coefficient_microvolt_per_K": {"300 K": -14, "600 K": -28, "900 K": -38}, "undoped_seebeck_coefficient_with_scattering_by_density_of_states_microvolt_per_K": {"300 K": 4, "600 K": 3, "900 K": 2}, "undoped_seebeck_coefficient_by_axis_microvolt_per_K": {"a": {"300 K": -18, "600 K": -36, "900 K": -49}, "c": {"300 K": 7, "600 K": 10, "900 K": 12}}, "undoped_conductivity_over_relaxation_time_1e18_per_ohm_m_s": {"300 K": 82, "600 K": 85, "900 K": 89}, "undoped_conductivity_over_relaxation_time_by_axis_1e18_per_ohm_m_s": {"a": {"300 K": 100, "600 K": 100, "900 K": 110}, "c": {"300 K": 44, "600 K": 46, "900 K": 50}}, "undoped_carriers_of_each_sign_per_cm3": {"300 K": 3.9e+20, "600 K": 4.2e+20, "900 K": 4.6e+20}, "fermi_level_below_the_valence_band_top_eV": {"300 K": [0.68, 0.68, 0.7, 0.95], "600 K": [0.69, 0.69, 0.71, 0.95], "900 K": [0.7, 0.7, 0.72, 0.94]}, "conductivity_mass_in_electron_masses": {"300 K": [0.27, 0.27, 0.28, 0.37], "600 K": [0.28, 0.28, 0.29, 0.38], "900 K": [0.29, 0.3, 0.3, 0.38]}, "seebeck_mass_in_electron_masses": {"300 K": [0.36, 0.36, 0.36, 0.53], "600 K": [0.36, 0.36, 0.37, 0.53], "900 K": [0.38, 0.39, 0.39, 0.54]}, "highest_power_factor_over_relaxation_time_1e10_W_per_m_K2_s": {"300 K": 1.3, "600 K": 3.3, "900 K": 4.6}, "doping_at_that_power_factor_per_cm3": {"300 K": 1e+21, "600 K": 1e+21, "900 K": 1e+21}, "seebeck_coefficient_at_that_power_factor_microvolt_per_K": {"300 K": 13, "600 K": 20, "900 K": 23}, "overlap_of_these_bands_eV": 0.92}, "ground_state": {"method": "r²SCAN", "program": "dft", "energy_above_hull_meV_per_atom": 0, "magnetic_order": "none"}, "notes_on_the_results": {"notes": ["The undoped crystal's own electrons and holes change the coefficient by 10 μV/K or more up to 10²⁰ per cm³ at 300 K, up to 10²¹ at 600 K and up to 10²¹ at 900 K, and the second set's often at heavier doping and lower temperature too. Those values, of which some even have their sign reversed, hang on the overlap, and on giving electrons and holes the same relaxation time. r²SCAN can close a real gap. HSE06 gives these bands no gap.", "The bands have an overlap of 0.92 eV, against an overlap of 1.06 eV without spin–orbit coupling. A narrow gap or an overlap can change much with the method, and these results with it.", "Within 0.3 eV of their top, the valence bands have maxima at Γ (one valley) and at a point near k = (0.05, 0.01, 0) (3 valleys, 0.29 eV lower). Here k is in the reciprocal axes of the conventional cell. Valleys with a barrier of under 15 meV between them count as one.", "BoltzTraP2 interpolated the bands from 663 k-points that symmetry leaves distinct, and misses further points in and around the overlap by about 5 meV.", "If the real crystal has a gap, even HSE06 may leave it too narrow or closed, since the structure was relaxed without one, which can move the bonds that set it.", "The undoped values hang on the overlap, and the coefficient above all on the assumption that electrons and holes have the same relaxation time. At 300, 600 and 900 K the two sets disagree even in its sign, so the bands alone don't settle it.", "The highest power factor is sought among the dopings of 10¹⁷ to 10²¹ per cm³ that give the coefficient the carriers' own sign, and leave the Fermi level within 0.5 eV of the overlap. At 300, 600 and 900 K it is still rising at one of those limits. At 300, 600 and 900 K its coefficient is under 100 μV/K in size, so the carriers' own conduction of heat would leave a poor thermoelectric.", "The remaining notes are on the crystal's structure and ground state.", "Learned potentials relaxed some other structures of this formula and put them higher, and DFT didn't calculate them, so one may still be lower."]}, "run_times": {"this_property": ["r²SCAN+SOC single point with band energies, 4 runs (6 atoms, 486 k-points): from 11 s (bands at 30 k-points) to 35 s (bands at 243 k-points) on 16 vCPUs (AMD EPYC), summing to 1.8 min.", "BoltzTraP2, band interpolation and Boltzmann transport (6 atoms, 11 bands, 663 irreducible k-points): 35 s on 4 vCPUs (AMD EPYC).", "BoltzTraP2, band interpolation and search for valleys (6 atoms, 11 bands, 663 irreducible k-points): 28 s on 4 vCPUs (AMD EPYC).", "Together these used 33 vCPU-minutes."]}}